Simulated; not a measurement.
{"formula": "C14H26CdN2O12", "space_group": "P-1", "property": "electric field gradients and quadrupole couplings", "method": {"name": "r²SCAN+rVV10", "program": "dft", "known_error": "In our tests on 74 crystals, 83 quadrupole couplings of various elements lay typically 10% from the measured ones, and within 25% four times in five, though small ones can be far off."}, "notes": ["The gradients are for atoms at rest. Vzz is the tensor's principal value of largest size. A coupling is the size of eQVzz/h, for the isotope's tabulated quadrupole moment Q (Stone, IAEA, INDC(NDS)-0833, 2021). A site's number counts its element's sites in the structure's order.", "Our tests had no ²H, and no ¹⁴N in a molecule. Where water or a CH₃, NH₃ or NH₄ group turns, a measured coupling is an average, and can be far smaller.", "The remaining notes are on the crystal's structure and ground state.", "The gap in r²SCAN+rVV10 is typically 20 to 30% too narrow, by our tests."], "caution": "Some of these results are doubtful; see the notes after them.", "values": {"sites": {"N": {"Vzz_1e21_V_per_m2": -7.36, "asymmetry": 0.21, "Vzz_axis": "at 59° to its shortest bond (to C)", "isotope": "14N", "quadrupole_coupling_size_MHz": 3.64, "highest_NQR_line_MHz": 2.92}, "H1": {"Vzz_1e21_V_per_m2": 2.78, "asymmetry": 0.08, "isotope": "2H", "quadrupole_coupling_size_MHz": 0.192, "highest_NQR_line_MHz": 0.148}, "H2": {"Vzz_1e21_V_per_m2": 2.89, "asymmetry": 0.07, "isotope": "2H", "quadrupole_coupling_size_MHz": 0.2, "highest_NQR_line_MHz": 0.153}, "H3": {"Vzz_1e21_V_per_m2": 2.89, "asymmetry": 0.08, "isotope": "2H", "quadrupole_coupling_size_MHz": 0.2, "highest_NQR_line_MHz": 0.154}, "H4": {"Vzz_1e21_V_per_m2": 2.8, "asymmetry": 0.07, "isotope": "2H", "quadrupole_coupling_size_MHz": 0.193, "highest_NQR_line_MHz": 0.149}, "H5": {"Vzz_1e21_V_per_m2": 3.38, "asymmetry": 0.11, "isotope": "2H", "quadrupole_coupling_size_MHz": 0.234, "highest_NQR_line_MHz": 0.182}, "H6": {"Vzz_1e21_V_per_m2": 3.3, "asymmetry": 0.11, "isotope": "2H", "quadrupole_coupling_size_MHz": 0.228, "highest_NQR_line_MHz": 0.177}, "H7": {"Vzz_1e21_V_per_m2": 2.77, "asymmetry": 0.13, "isotope": "2H", "quadrupole_coupling_size_MHz": 0.191, "highest_NQR_line_MHz": 0.15}, "H8": {"Vzz_1e21_V_per_m2": 3.19, "asymmetry": 0.12, "isotope": "2H", "quadrupole_coupling_size_MHz": 0.221, "highest_NQR_line_MHz": 0.172}, "H9": {"Vzz_1e21_V_per_m2": 3.0, "asymmetry": 0.16, "isotope": "2H", "quadrupole_coupling_size_MHz": 0.207, "highest_NQR_line_MHz": 0.163}, "H10": {"Vzz_1e21_V_per_m2": 3.36, "asymmetry": 0.11, "isotope": "2H", "quadrupole_coupling_size_MHz": 0.232, "highest_NQR_line_MHz": 0.181}, "H11": {"Vzz_1e21_V_per_m2": 3.45, "asymmetry": 0.12, "isotope": "2H", "quadrupole_coupling_size_MHz": 0.238, "highest_NQR_line_MHz": 0.186}, "H12": {"Vzz_1e21_V_per_m2": 2.84, "asymmetry": 0.04, "isotope": "2H", "quadrupole_coupling_size_MHz": 0.196, "highest_NQR_line_MHz": 0.149}, "H13": {"Vzz_1e21_V_per_m2": 3.22, "asymmetry": 0.13, "isotope": "2H", "quadrupole_coupling_size_MHz": 0.223, "highest_NQR_line_MHz": 0.174}, "Cd": {"Vzz_1e21_V_per_m2": 7.48, "asymmetry": 0.66}, "C1": {"Vzz_1e21_V_per_m2": 3.31, "asymmetry": 0.35}, "C2": {"Vzz_1e21_V_per_m2": 3.14, "asymmetry": 0.73}, "C3": {"Vzz_1e21_V_per_m2": 2.87, "asymmetry": 0.1}, "C4": {"Vzz_1e21_V_per_m2": 2.94, "asymmetry": 0.1}, "C5": {"Vzz_1e21_V_per_m2": 3.09, "asymmetry": 0.75}, "C6": {"Vzz_1e21_V_per_m2": 3.71, "asymmetry": 0.31}, "C7": {"Vzz_1e21_V_per_m2": 3.29, "asymmetry": 0.47}, "O1": {"Vzz_1e21_V_per_m2": -12.2, "asymmetry": 0.88, "isotope": "17O", "quadrupole_coupling_size_MHz": 7.54, "highest_NQR_line_MHz": 2.03}, "O2": {"Vzz_1e21_V_per_m2": -11.3, "asymmetry": 0.84, "isotope": "17O", "quadrupole_coupling_size_MHz": 6.98, "highest_NQR_line_MHz": 1.89}, "O3": {"Vzz_1e21_V_per_m2": -11.8, "asymmetry": 0.64, "isotope": "17O", "quadrupole_coupling_size_MHz": 7.3, "highest_NQR_line_MHz": 2.05}, "O4": {"Vzz_1e21_V_per_m2": -12.4, "asymmetry": 0.62, "isotope": "17O", "quadrupole_coupling_size_MHz": 7.69, "highest_NQR_line_MHz": 2.17}, "O5": {"Vzz_1e21_V_per_m2": -12.7, "asymmetry": 0.81, "isotope": "17O", "quadrupole_coupling_size_MHz": 7.86, "highest_NQR_line_MHz": 2.14}, "O6": {"Vzz_1e21_V_per_m2": -12.4, "asymmetry": 0.82, "isotope": "17O", "quadrupole_coupling_size_MHz": 7.7, "highest_NQR_line_MHz": 2.1}}}, "structure": {"cell": {"a": 6.856, "b": 7.74, "c": 9.915, "alpha": 80.62, "beta": 88.59, "gamma": 70.16}, "sites": [["N", "2i", 0.0588, 0.7924, 0.2007], ["H", "2i", 0.0583, -0.0117, 0.6923], ["H", "2i", 0.1048, 0.1795, 0.4808], ["H", "2i", 0.126, 0.3444, 0.3107], ["H", "2i", 0.1621, 0.5574, 0.1089], ["H", "2i", 0.2603, 0.1033, 0.1694], ["H", "2i", 0.2459, 0.2107, 0.0185], ["H", "2i", 0.3312, 0.7671, 0.8591], ["H", "2i", 0.423, 0.8032, 0.9948], ["H", "2i", 0.3684, 0.3949, 0.8303], ["H", "2i", 0.4062, 0.9072, 0.4015], ["H", "2i", 0.4345, 0.1831, 0.8107], ["H", "2i", 0.4125, 0.3765, 0.602], ["H", "2i", 0.5109, 0.0476, 0.3361], ["Cd", "1a", 0, 0, 0], ["C", "2i", 0.011, 0.5611, 0.4371], ["C", "2i", 0.0151, 0.1378, 0.6863], ["C", "2i", 0.0416, 0.2469, 0.5674], ["C", "2i", 0.0852, 0.4902, 0.3177], ["C", "2i", 0.1068, 0.6094, 0.2031], ["C", "2i", 0.3923, 0.6554, 0.637], ["C", "2i", 0.4499, 0.4988, 0.5582], ["O", "2i", 0.1625, 0.1786, 0.0942], ["O", "2i", 0.3201, 0.8616, 0.9187], ["O", "2i", 0.3451, 0.6171, 0.76], ["O", "2i", 0.3956, 0.8125, 0.5808], ["O", "2i", 0.3886, 0.2671, 0.8782], ["O", "2i", 0.4326, 0.9704, 0.3123]], "relaxed_in": "r²SCAN+rVV10", "starting_structure": "a measured one from the Crystallography Open Database"}, "ground_state": {"method": "r²SCAN+rVV10", "program": "dft", "energy_above_hull_meV_per_atom": 116, "magnetic_order": "none"}, "notes_on_the_results": {"notes": ["By Löwdin's projections, N's p orbital along the axis of Vzz holds 1.59 electrons, and the two across it 1.19 each on average. These counts move charge from anions to cations, so they compare only between sites with like neighbours, and to about 0.03 electron. In our tests such counts followed large changes of a gradient, but not always those of about 10%.", "Where the asymmetry is near 1, Vzz's sign and axis say little.", "The remaining notes are on the crystal's structure and ground state.", "Its volume ends 8% smaller than in the measured structure from which it began. The calculation leaves out thermal and zero-point expansion."]}, "run_times": {"this_property": ["r²SCAN+rVV10 single point with electric field gradients (55 atoms, 90 k-points): 21 s on 16 vCPUs (AMD EPYC).", "r²SCAN+rVV10 single point (55 atoms, 90 k-points): 39 s on 16 vCPUs (AMD EPYC).", "Together these used 16 vCPU-minutes."]}}